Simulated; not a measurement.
{"material": "amorphous SiO₂/largely crystalline HfO₂ with an oxide layer of Al, at 3.6×10¹⁴ cations/cm²", "family": "thinner and thicker dipole layers between amorphous silica and largely crystalline hafnia", "design": {"dopant": "Al", "codopant": null, "share": 50, "cations": 4}, "added_cations_1e14_per_cm2": {"Al": 3.63}, "method": "Learned potentials made this structure. NEP89 quenched the two films, and PET-MAD relaxed them, and then, with every mass set to 25 u, melted the middle of the stack at 5000 K, held it at 3200 K for 4.5 ps, cooled it to 1400 K in 9 ps and then to 100 K, and relaxed it. r²SCAN at 500 eV (PAW, Γ point, dipole correction) then relaxed it for up to 12 steps, towards 0.12 eV/Å. Atoms tagged 0 stayed where the potentials put them, and those tagged 2 moved as one body. The undoped stacks' and crystalline oxides' values were calculated beforehand in the DFT code, with the same PAW files. A threshold shift is the vacuum step of a blank, which is the same stack with a layer of HfO₂, less this stack's. The blank's layer has as many cations as this one. What HSE06 adds to the blank is taken from a blank with eight. No cell was tested for whether bonds still join the silica to the hafnia.", "check_against_measurements": "At this dose the method failed its check. With La, Al and Y, mean shifts from the blank were 0.165 V off, where predicting no shift gives 0.166, though the three came out in the measured order. From the stack with no layer, which wasn't the check's zero, they were 0.05 V off. The measured values were interpolated or scaled from other doses, and the other elements and quantities are unchecked at this one. Measured with Al alone, in other stacks: +40 mV for each 10¹⁴/cm² (Suarez-Segovia et al., IEEE Electron Device Letters), and +0.12 V for 0.56 nm of its oxide (Zheng et al., IEEE Transactions on Electron Devices, 2022).", "limits": "There is no silicon channel, gate metal or fixed charge, and the layer was put at the interface by hand. The potentials have no explicit long-range electrostatics. PET-MAD's energies favour large dipoles more than r²SCAN's do, so it probably exaggerates differences between layers. The slab's free faces can set its gap. The melt's height is fixed by an assumed volume for each oxide, which the added thickness mostly repeats.", "note": "This is one small glass. Its step scatters from glass to glass by 0.6 to 1.2 V, depending on the layer, so only the mean of many is a prediction. A state's shares are as the DFT code divides it among the atoms, and another division would give other shares.", "zero_of_the_shifts": "The blank only adds HfO₂ to HfO₂, which should shift nothing, yet its vacuum step lies 0.21 ± 0.05 V from that of the stack with no layer, for an unknown cause. So the zero of these shifts is unsure by about that much, and those from the blank were mostly more negative than the measured ones.", "threshold_shift_of_all_cells_V": {"mean": 0.254, "standard_error": 0.081, "cells": 128, "mean_from_the_stack_with_no_layer": 0.468}, "r2SCAN": {"vacuum_step_hafnia_less_silica_eV": -1.276, "slab_gap_eV": 3.967, "highest_filled_state_shares": {"Si": 0.0, "O": 0.93, "Hf": 0.06, "Al": 0.01}, "lowest_empty_state_shares": {"Si": 0.0, "O": 0.39, "Hf": 0.61, "Al": 0.0}, "threshold_shift_V": -0.256, "largest_force_left_eV_per_angstrom": 0.108, "dopants": {"Al": {"effective_coordination_number": 3.97, "oxygen_bond_angstrom": 1.791, "share_of_its_oxygens_on_Si": 0.2, "share_of_its_oxygens_on_Hf": 0.8}}, "Si_O_Si_bridges": 47, "oxygens_on_one_Si": 2, "O_O_bonds": 0}, "structure_from_the_learned_potentials": {"cell_angstrom": [10.5, 10.5, 27.0], "elements": "Si O O Si O O O O O O O O O O Si O O O O Si O Si O Si O O O Si O O Si O Si Si O O O O O Si O O Si Si Si Si Si O O O O O O Si Si O O O Si Si Si Si O O O O O O Si Si O O O O Hf O O Hf Hf O O Hf O O O O O Hf Hf O O Hf Hf O O Hf O O O O O Hf O O O Hf Hf Hf O O Hf O O O Hf O O O O O O O O Hf O Hf Hf Hf Hf O O O O O O O O Hf Hf Hf Hf O O O O O Al O O Al O Al Al O", "tags": "1001111100110100100000001010110110011001000101000001100100111100111110012212212222211111122211212111212122211212122211221122112121112212122211111111111111", "positions_angstrom": [[5.435, 5.304, 9.655], [6.033, 1.217, 6.041], [3.886, 8.082, 8.357], [3.278, 4.264, 11.534], [1.285, 1.19, 11.746], [0.52, 6.632, 11.552], [10.305, 0.383, 9.564], [6.87, 4.677, 10.113], [4.447, 2.524, 7.768], [1.002, 2.716, 5.004], [3.47, 2.737, 12.077], [7.61, 2.312, 10.915], [8.086, 0.843, 7.727], [1.332, 7.887, 9.383], [3.244, 1.565, 8.298], [6.092, 9.52, 7.573], [1.655, 4.352, 11.285], [9.304, 9.105, 7.776], [6.905, 5.936, 5.77], [1.547, 9.244, 5.608], [5.449, 5.414, 8.02], [9.769, 4.477, 8.237], [0.288, 3.91, 7.137], [2.596, 6.413, 5.731], [6.49, 0.276, 12.037], [10.462, 9.365, 5.329], [7.95, 10.206, 10.004], [6.982, 0.121, 6.744], [3.896, 5.168, 12.667], [4.118, 4.464, 10.127], [2.14, 1.703, 5.619], [9.35, 4.41, 11.399], [4.611, 8.004, 11.08], [4.805, 9.402, 8.544], [7.857, 9.764, 5.675], [8.91, 3.378, 9.034], [2.996, 7.811, 11.284], [8.753, 5.523, 7.547], [1.642, 5.239, 5.133], [2.869, 1.425, 11.412], [5.622, 3.816, 5.869], [9.032, 7.354, 5.712], [8.516, 5.862, 5.983], [7.752, 0.751, 11.228], [4.952, 2.414, 6.217], [0.166, 0.197, 11.158], [9.152, 8.893, 6.141], [4.192, 6.049, 5.712], [2.104, 0.169, 5.067], [2.278, 7.878, 5.026], [9.487, 4.816, 5.122], [2.835, 1.728, 9.82], [0.639, 9.204, 11.51], [5.515, 5.344, 6.384], [2.284, 7.912, 8.108], [5.103, 9.266, 10.116], [2.138, 6.531, 7.286], [2.01, 1.713, 7.255], [8.966, 10.386, 8.732], [1.406, 7.867, 10.989], [0.288, 5.141, 10.94], [8.144, 3.752, 10.429], [3.814, 0.082, 8.135], [1.738, 9.137, 7.212], [0.152, 5.269, 9.338], [9.277, 0.676, 12.028], [5.34, 6.725, 10.437], [3.767, 0.196, 11.926], [5.123, 10.158, 12.689], [0.465, 4.179, 5.547], [3.65, 2.209, 5.27], [5.14, 8.546, 12.515], [7.31, 10.09, 21.929], [2.063, 3.079, 21.946], [7.297, 8.361, 17.87], [2.063, 10.084, 21.934], [4.506, 6.576, 21.996], [2.14, 8.332, 17.842], [5.935, 3.079, 20.455], [9.75, 3.083, 21.992], [7.31, 3.086, 21.923], [0.69, 10.084, 20.463], [9.752, 6.586, 21.986], [5.94, 8.608, 16.458], [8.562, 6.857, 17.401], [1.32, 4.836, 16.276], [1.3, 1.298, 16.291], [5.062, 3.017, 16.688], [7.591, 4.982, 17.823], [2.062, 6.586, 21.945], [4.506, 3.074, 21.99], [0.692, 3.086, 20.472], [2.544, 4.825, 17.926], [6.852, 4.746, 13.099], [10.075, 4.834, 20.177], [2.532, 1.247, 17.934], [2.099, 8.332, 19.983], [0.93, 10.124, 18.331], [6.143, 10.179, 18.335], [9.731, 0.032, 14.676], [7.347, 8.334, 19.978], [10.318, 6.336, 16.479], [10.073, 8.335, 20.171], [0.878, 6.528, 18.339], [2.102, 4.836, 19.99], [8.605, 8.334, 21.56], [3.354, 1.327, 21.568], [7.551, 1.18, 17.834], [4.21, 4.843, 16.685], [7.348, 4.842, 19.974], [0.192, 3.062, 16.466], [4.506, 10.076, 21.993], [9.336, 1.679, 17.128], [9.752, 10.084, 21.986], [8.602, 1.334, 21.557], [7.346, 1.335, 19.971], [4.16, 1.114, 16.612], [9.42, 4.464, 17.284], [10.074, 1.337, 20.173], [4.819, 1.327, 20.171], [1.091, 3.066, 18.331], [6.488, 3.1, 18.283], [4.824, 4.83, 20.18], [3.354, 8.326, 21.568], [5.108, 3.151, 14.594], [4.728, 6.889, 16.453], [8.602, 4.834, 21.56], [10.327, 10.276, 16.502], [5.936, 10.08, 20.46], [9.933, 2.947, 14.512], [7.668, 2.127, 13.771], [0.555, 8.302, 16.387], [2.098, 1.339, 19.983], [4.822, 8.328, 20.178], [5.206, 6.268, 14.74], [7.312, 6.585, 21.939], [9.395, 5.793, 14.811], [0.693, 6.585, 20.468], [5.941, 6.58, 20.465], [3.358, 4.827, 21.573], [8.188, 4.291, 14.378], [5.218, 0.214, 14.175], [3.446, 9.927, 18.278], [6.162, 6.533, 18.204], [7.002, 4.37, 16.038], [3.472, 8.53, 16.249], [4.646, 9.888, 16.909], [8.591, 9.829, 17.488], [3.359, 6.703, 18.062], [5.218, 4.841, 13.763], [6.602, 1.536, 16.17], [9.266, 1.435, 13.842], [6.123, 1.679, 14.454], [3.587, 3.006, 18.166]]}, "structure_after_r2SCAN": {"cell_angstrom": [10.5, 10.5, 27.0], "elements": "Si O O Si O O O O O O O O O O Si O O O O Si O Si O Si O O O Si O O Si O Si Si O O O O O Si O O Si Si Si Si Si O O O O O O Si Si O O O Si Si Si Si O O O O O O Si Si O O O O Hf O O Hf Hf O O Hf O O O O O Hf Hf O O Hf Hf O O Hf O O O O O Hf O O O Hf Hf Hf O O Hf O O O Hf O O O O O O O O Hf O Hf Hf Hf Hf O O O O O O O O Hf Hf Hf Hf O O O O O Al O O Al O Al Al O", "tags": "1001111100110100100000001010110110011001000101000001100100111100111110012212212222211111122211212111212122211212122211221122112121112212122211111111111111", "positions_angstrom": [[5.443, 5.304, 9.666], [6.033, 1.217, 6.041], [3.886, 8.082, 8.357], [3.296, 4.263, 11.557], [1.28, 1.199, 11.744], [0.511, 6.635, 11.548], [10.286, 0.391, 9.594], [6.87, 4.664, 10.137], [4.447, 2.524, 7.768], [1.002, 2.716, 5.004], [3.464, 2.734, 12.095], [7.639, 2.299, 10.93], [8.086, 0.843, 7.727], [1.338, 7.897, 9.387], [3.244, 1.565, 8.298], [6.092, 9.52, 7.573], [1.678, 4.372, 11.284], [9.304, 9.105, 7.776], [6.905, 5.936, 5.77], [1.547, 9.244, 5.608], [5.449, 5.414, 8.02], [9.769, 4.477, 8.237], [0.288, 3.91, 7.137], [2.596, 6.413, 5.731], [6.487, 0.27, 12.042], [10.462, 9.365, 5.329], [7.951, 10.196, 10.018], [6.982, 0.121, 6.744], [3.919, 5.159, 12.694], [4.135, 4.459, 10.148], [2.14, 1.703, 5.619], [9.37, 4.398, 11.384], [4.612, 8.013, 11.09], [4.805, 9.402, 8.544], [7.857, 9.764, 5.675], [8.901, 3.378, 9.023], [2.995, 7.805, 11.292], [8.753, 5.523, 7.547], [1.642, 5.239, 5.133], [2.868, 1.424, 11.421], [5.622, 3.816, 5.869], [9.032, 7.354, 5.712], [8.516, 5.862, 5.983], [7.761, 0.738, 11.255], [4.952, 2.414, 6.217], [0.151, 0.201, 11.191], [9.152, 8.893, 6.141], [4.192, 6.049, 5.712], [2.104, 0.169, 5.067], [2.278, 7.878, 5.026], [9.487, 4.816, 5.122], [2.849, 1.72, 9.826], [0.633, 9.206, 11.518], [5.515, 5.344, 6.384], [2.284, 7.912, 8.108], [5.1, 9.268, 10.115], [2.138, 6.531, 7.286], [2.01, 1.713, 7.255], [8.96, 10.384, 8.743], [1.403, 7.87, 10.994], [0.301, 5.142, 10.933], [8.157, 3.742, 10.433], [3.814, 0.082, 8.135], [1.738, 9.137, 7.212], [0.164, 5.265, 9.33], [9.268, 0.66, 12.087], [5.342, 6.731, 10.442], [3.763, 0.197, 11.942], [5.122, 10.176, 12.714], [0.465, 4.179, 5.547], [3.65, 2.209, 5.27], [5.134, 8.563, 12.528], [7.311, 10.104, 22.098], [2.063, 3.093, 22.115], [7.27, 8.374, 18.039], [2.063, 10.097, 22.103], [4.506, 6.59, 22.164], [2.106, 8.349, 18.008], [5.936, 3.093, 20.624], [9.75, 3.097, 22.161], [7.31, 3.1, 22.092], [0.69, 10.098, 20.632], [9.752, 6.6, 22.155], [5.907, 8.626, 16.634], [8.537, 6.867, 17.592], [1.271, 4.848, 16.436], [1.269, 1.313, 16.464], [5.03, 3.052, 16.84], [7.567, 5.004, 18.006], [2.063, 6.6, 22.114], [4.507, 3.088, 22.159], [0.692, 3.099, 20.64], [2.5, 4.844, 18.084], [6.843, 4.806, 13.281], [10.076, 4.848, 20.346], [2.512, 1.265, 18.098], [2.099, 8.345, 20.152], [0.895, 10.142, 18.488], [6.115, 10.195, 18.501], [9.682, 0.085, 14.829], [7.347, 8.347, 20.147], [10.276, 6.353, 16.634], [10.074, 8.349, 20.34], [0.854, 6.536, 18.498], [2.102, 4.85, 20.159], [8.605, 8.348, 21.729], [3.355, 1.34, 21.737], [7.508, 1.2, 17.979], [4.157, 4.864, 16.844], [7.349, 4.855, 20.143], [0.155, 3.066, 16.63], [4.506, 10.09, 22.162], [9.306, 1.692, 17.319], [9.752, 10.098, 22.155], [8.602, 1.348, 21.726], [7.346, 1.348, 20.14], [4.151, 1.119, 16.773], [9.372, 4.473, 17.428], [10.075, 1.351, 20.342], [4.819, 1.341, 20.34], [1.06, 3.086, 18.488], [6.456, 3.111, 18.442], [4.824, 4.844, 20.349], [3.355, 8.34, 21.737], [5.077, 3.189, 14.727], [4.684, 6.908, 16.601], [8.602, 4.848, 21.729], [10.289, 10.296, 16.654], [5.937, 10.094, 20.629], [9.858, 2.958, 14.678], [7.61, 2.14, 13.862], [0.51, 8.319, 16.558], [2.099, 1.353, 20.152], [4.823, 8.342, 20.346], [5.056, 6.299, 14.858], [7.312, 6.599, 22.108], [9.333, 5.83, 14.975], [0.693, 6.598, 20.637], [5.942, 6.594, 20.634], [3.358, 4.841, 21.742], [8.132, 4.315, 14.583], [5.207, 0.248, 14.196], [3.421, 9.946, 18.467], [6.134, 6.552, 18.362], [6.923, 4.428, 16.225], [3.433, 8.558, 16.428], [4.615, 9.892, 17.108], [8.538, 9.847, 17.611], [3.329, 6.723, 18.217], [5.176, 4.875, 13.877], [6.589, 1.577, 16.292], [9.205, 1.457, 13.956], [6.074, 1.704, 14.574], [3.562, 3.026, 18.317]]}, "run_times": ["melt and quench of 2 cells with the learned potential PET-MAD, 64 runs (154 atoms): 1,910 to 7,190 s each on 4 vCPUs (AMD EPYC, Intel Xeon).", "r²SCAN relaxation, 128 runs (154 atoms): 103 to 840 s each on 16 vCPUs (AMD EPYC, Intel Xeon).", "HSE06 single point, 4 runs (154 atoms): 361 to 595 s each on 16 vCPUs (AMD EPYC)."]}